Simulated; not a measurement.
{"formula": "RaPa(PO4)2", "space_group": "C2/c", "property": "electric field gradients and quadrupole couplings", "method": {"name": "r²SCAN", "program": "dft", "known_error": "In our tests on 74 crystals, none a known magnet or with a U, 83 quadrupole couplings lay typically 10% from the measured ones, but small ones can be far off, and in four salts with nearly degenerate d orbitals Fe's Mössbauer splittings were mostly 1.6 to 3 times too large."}, "notes": ["The gradients are for atoms at rest. Vzz is the tensor's principal value of largest size. A coupling is the size of eQVzz/h, for the isotope's tabulated quadrupole moment Q (Stone, IAEA, INDC(NDS)-0833, 2021). A site's number counts its element's sites in the structure's order.", "Spin–orbit coupling is left out, which can move the gradients at and beside Pa. In our tests it moved some heavy elements' by next to nothing, and Bi's in Bi₂Se₃ by over half.", "We haven't compared a gradient at Ra with measurement, so the known error doesn't cover it.", "The gradients are those of the magnetic state, whose order, uneven filling of the orbitals or slight distortion can give a site a gradient or an asymmetry that the structure's symmetry forbids. Where it makes a site's atoms differ, the largest is given. An NQR line leaves out the hyperfine field of that order, which would split it.", "The remaining notes are on the crystal's structure and ground state.", "Nearly all the compounds of Ra from which the hull is built are copies of like elements' compounds, so a missing competing phase is likelier than usual.", "Few compounds of Pa have been made, so a missing competing phase is likelier than usual.", "A partly filled 5f shell has several states in r²SCAN, and a calculation can end in one that is up to 0.1 eV per atom above the lowest, with another gap and another ranking of the magnetic orders.", "r²SCAN puts the filled 5f levels of protactinium too high and the empty ones too low, so the real gap may be much wider than r²SCAN's, as it was by 1.5 to 2 eV in our tests of three dioxides.", "With spin–orbit coupling a gap in r²SCAN is usually too narrow, so it needn't be nearer the real one than the gap without.", "r²SCAN can choose the wrong magnetic order, or give one to a crystal that really has none."], "caution": "The crystal's structure or ground state is in some doubt; see the notes after the results.", "structure": {"cell": {"a": 13.041, "b": 5.427, "c": 9.583, "beta": 102.79}, "sites": [["Ra", "4c", 0.25, 0.25, 0], ["Pa", "4e", 0, 0.1853, 0.25], ["P", "8f", 0.0883, 0.2606, 0.6113], ["O", "8f", 0.0274, 0.1845, 0.9095], ["O", "8f", 0.1074, 0.4851, 0.184], ["O", "8f", 0.1222, 0.2766, 0.4671], ["O", "8f", 0.1503, 0.0547, 0.7056]], "relaxed_in": "r²SCAN", "starting_structure": "a guess, made by putting other elements into another crystal's structure, with its cell estimated from like compounds, by learned potentials and a fit to DFT's volumes"}, "values": {"sites": {"Ra": {"Vzz_1e21_V_per_m2": -18.8, "asymmetry": 0.5}, "Pa": {"Vzz_1e21_V_per_m2": null}, "P": {"Vzz_1e21_V_per_m2": -0.61, "asymmetry": 0.63}, "O1": {"Vzz_1e21_V_per_m2": 7.4, "asymmetry": 0.43, "Vzz_axis": "towards a neighbouring P", "isotope": "17O", "quadrupole_coupling_size_MHz": 4.58, "highest_NQR_line_MHz": 1.33}, "O2": {"Vzz_1e21_V_per_m2": 8.21, "asymmetry": 0.12, "Vzz_axis": "towards a neighbouring P", "isotope": "17O", "quadrupole_coupling_size_MHz": 5.08, "highest_NQR_line_MHz": 1.52}, "O3": {"Vzz_1e21_V_per_m2": 7.86, "asymmetry": 0.29, "Vzz_axis": "towards a neighbouring P", "isotope": "17O", "quadrupole_coupling_size_MHz": 4.87, "highest_NQR_line_MHz": 1.44}, "O4": {"Vzz_1e21_V_per_m2": 7.3, "asymmetry": 0.15, "Vzz_axis": "towards a neighbouring P", "isotope": "17O", "quadrupole_coupling_size_MHz": 4.52, "highest_NQR_line_MHz": 1.35}}}, "ground_state": {"method": "r²SCAN", "program": "dft", "energy_above_hull_meV_per_atom": 0, "magnetic_order": "antiferromagnetic", "kind_of_order_is_decided_in_this_method": false}, "notes_on_the_results": {"notes": ["In 10²¹ V/m², Vzz comes out as +28.2 (asymmetry 0.35) at Pa. That isn't given as a value, since the f shell may be partly filled, and this calculation can't be relied on for which of its orbitals are filled.", "By Löwdin's projections, O1's p orbital along the axis of Vzz holds 1.56 electrons, and the two across it 1.74 each on average; O2's p orbital along the axis of Vzz holds 1.53 electrons, and the two across it 1.74 each on average; O3's p orbital along the axis of Vzz holds 1.54 electrons, and the two across it 1.74 each on average. These counts move charge from anions to cations, so they compare only between sites with like neighbours, and to about 0.03 electron. In our tests such counts followed large changes of a gradient, but not always those of about 10%.", "The remaining notes are on the crystal's structure and ground state.", "The ground state's moments on protactinium are the spins alone, without the orbital moments that spin–orbit coupling brings. The real moments on protactinium, and their order, may be quite different, or they may vanish.", "The magnetic order is undecided, since the lowest states are too close to rank with confidence.", "The gap depends on the order: in r²SCAN and on the same k-points, another state, with a net moment of 1.0 μB per formula unit, has a gap that is 0.11 eV narrower."]}, "run_times": {"this_property": ["r²SCAN single point with electric field gradients (24 atoms, 120 k-points, spin-polarised): 2.2 min on 16 vCPUs (Intel Xeon).", "r²SCAN single point (24 atoms, 120 k-points, spin-polarised): 2.6 min on 16 vCPUs (Intel Xeon).", "Together these used 77 vCPU-minutes."]}}